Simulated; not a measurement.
{"fragment": "CHCCHCCF2", "formula": "C5H2F2", "face": "θ-CuAl₂(001)", "about": "Part of a network of reactions for the thermal atomic layer deposition of CuAl2 on itself. The slab was cut from the crystal at rev-vdW-DF2's lattice (a = 6.044, c = 4.870 Å), and is 7.1 Å thick, with its lowest 55% of atoms held and Al outermost. In rev-vdW-DF2 it had the lowest surface energy of 29 endings of 9 low-index faces that aren't polar, each in its smallest cell, at chemical potentials midway between those of the film's equilibria with its two neighbouring solids. In rev-vdW-DF2's tests of this slab with Cl, CO and an adatom, a finer k-mesh than the energies' moved an energy of adsorption by up to 0.07 eV (5.8%), a wider cell (where the site was the same) by 0.02 eV (1.8%), and more held layers by 0.10 eV (8.0%), where the percentages are of those energies' mean size. The film is taken to be this form of the crystal, though it may grow in another, or be amorphous.", "method": "Plane-wave PAW DFT. rev-vdW-DF2 made the structures and vibrations, from starts that learned potentials proposed, and r²SCAN+rVV10, optB88-vdW and RPBE are single points on those structures. optB88-vdW is close kin to rev-vdW-DF2, so their agreement shows little, and RPBE has no dispersion, so it binds large fragments too weakly. A star marks what is adsorbed. Each fragment is alone in its cell on a clean face, where a film that grows is crowded and rough. Energies are electronic, with no zero-point energy unless they say so. The slab is Al64Cu24, with its lowest 48 atoms held, in a cell of 1.46 nm² by 25 Å, with a dipole correction. Its k-mesh is 3×3 for structures and 3×3 for energies, which are extrapolated from a Gaussian smearing of 0.2 eV. Each energy had a search for lower electronic states. rev-vdW-DF2's also tested for a magnet, and the other methods have spin only where it found one. Free molecules and solids were relaxed in rev-vdW-DF2 too, in cells and meshes of their own, and each method has one cutoff for them and the slab. Atoms count as bonded within 1.22 times the sum of their covalent radii plus 0.1 Å, and hollows of different stacking aren't told apart. Wavenumbers are with the slab held still, so by the reduced mass the stretch of a bond to one of its atoms is too low, by up to about half where that atom is much the lighter.", "search": "The learned potential PET-MAD relaxed 112 starts, which were made by docking it at random sites. It then tried 96 changes to the lowest. Another learned potential relaxed 144 more starts. DFT relaxed 5 of the proposed structures.", "known_errors": ["Against 9 binding energies of H, O and small molecules on Ru, Rh and Ir, derived from measurements, the mean absolute error was 0.33 eV (29% of the mean size) in rev-vdW-DF2, 0.49 (43%) in r²SCAN+rVV10, 0.33 (29%) in optB88-vdW and 0.29 (25%) in RPBE. In rev-vdW-DF2, all of them were too strong. RPBE's error is mostly that of NH₃ and two alkanes, which it binds too weakly or not at all. In rev-vdW-DF2, 7 differences between them of over 0.2 eV (0.61 on average) were 25% off, and 100% had the right sign. So rev-vdW-DF2 missed our pass mark (0.2 eV and 25%, with differences under 50% off and 85% right in sign). Trends between faces are barely tested. No measured case had a halogen, a precursor or a large ligand, or was on Mo or a compound.", "A random 75 early fragments were searched again, about three times as hard and from another seed. In rev-vdW-DF2 that found a state over 0.1 eV lower (3% of a mean formation energy) in 6 of them, by at most 0.8 eV. The larger ones among them had had about 50 to 65 starts on PET-MAD, where later ones have 112."], "first_starts_that_became_something_else_on_PET-MAD": {"CHCCHCCF* + F*": 30, "CHCCHCC* + 2 F*": 19, "cyclo[CCFCHCCH]* + F*": 1, "cyclo[C(CF)CHCCH]* + F*": 1, "others": 1}, "adsorption_energy_eV": {"reaction": "CHCCHCCF2(g) → CHCCHCCF2*", "rev-vdW-DF2": -3.87, "r²SCAN+rVV10": -4.14, "optB88-vdW": -3.97, "RPBE": -2.93, "range": "1.21 eV, 32% of their mean size (0.27 eV without RPBE)", "signs": "agree"}, "formation_energy_eV": {"reaction": "5 CH4(g) + 2 HF(g) → CHCCHCCF2* + 10 H2(g)", "rev-vdW-DF2": 7.33, "r²SCAN+rVV10": 8.16, "optB88-vdW": 7.07, "RPBE": 8.77, "range": "1.70 eV, 22% of their mean size (1.09 eV without RPBE)", "signs": "agree"}, "desorption": {"about": "Whole, by detailed balance with an ideal gas, assuming that every collision sticks with no barrier, on 15 sites a nm². It may react sooner. The adsorbate's atoms vibrate harmonically on a rigid slab, with imaginary modes and those under 50 cm⁻¹ raised to that, which understates the entropy of what is loosely bound.", "°C": [200, 300, 400], "rev-vdW-DF2_zero_point_change_on_adsorbing_eV": 0.04, "free_energy_of_adsorption_at_10_Pa_eV": {"rev-vdW-DF2": [-2.34, -2.02, -1.71], "r²SCAN+rVV10": [-2.61, -2.29, -1.97], "optB88-vdW": [-2.44, -2.12, -1.8], "RPBE": [-1.39, -1.08, -0.76]}, "log10_rate_constant_per_s": {"rev-vdW-DF2": [-21.0, -13.9, -8.9], "r²SCAN+rVV10": [-23.9, -16.3, -10.9], "optB88-vdW": [-22.1, -14.8, -9.7], "RPBE": [-10.9, -5.6, -1.9], "range": [13.0, 10.7, 9.0], "range_without_RPBE": [2.9, 2.4, 2.0]}}, "in_rev-vdW-DF2": {"bonded": "C to 2 Al (×2); C to 1 Al", "bonds_to_the_slab_Å": {"C1–Al(s)": [2.01, 2.04], "C3–Al(s)": [1.98, 2.53], "C6–Al(s)": [2.03]}, "own_bonds_Å": {"C1–H2": 1.11, "C1–C3": 1.48, "C3–C4": 1.38, "C4–H5": 1.1, "C4–C6": 1.46, "C6–C7": 1.34, "C7–F8": 1.34, "C7–F9": 1.34}, "bader_charge_e": -2.76, "bader_charges_e": {"C1": -1.28, "H2": 0.02, "C3": -0.69, "C4": -0.03, "H5": 0.02, "C6": -0.5, "C7": 1.0, "F8": -0.63, "F9": -0.66}, "work_function_eV": {"clean": 4.06, "with_it": 4.42}, "largest_move_of_a_slab_atom_Å": 0.64, "wavenumbers_cm-1": "25 72 101 143 159 249 321 347 400 435 462 510 573 585 633 705 818 925 1009 1064 1121 1164 1255 1441 1590 2912 2946", "poses_and_their_eV_above_it_on_the_structures_mesh": [["C to 2 Al (×2); C to 1 Al", 0.0], ["C to 2 Al (×2); C to 2 Al and 1 Cu; C to 1 Al (×2)", 0.07], ["C to 1 Al and 1 Cu; C to 2 Al and 1 Cu; C to 1 Al (×2); C to 2 Al", 0.19], ["C to 2 Al (×2); C to 1 Al", 0.2], ["C to 1 Al and 1 Cu (×2); C to 1 Al (×2)", 0.5]], "structure_Å": "C1 0.00 0.00 1.47; H2 0.57 0.39 2.34; C3 -0.65 -1.32 1.61; C4 -0.42 -2.30 2.54; H5 0.18 -2.07 3.44; C6 -0.83 -3.69 2.34; C7 -0.94 -4.52 3.39; F8 -0.79 -4.20 4.68; F9 -1.20 -5.83 3.31; Al(s) 1.23 -0.72 0.02; Al(s) -0.87 1.32 0.23; Al(s) -1.88 -1.77 0.12; Al(s) -0.84 -4.52 0.49"}, "run_times": ["a search for a fragment's poses with the learned potential PET-MAD (97 atoms): 1,031 s on 16 vCPUs (AMD EPYC).", "relaxations with a learned potential, and not DFT (97 atoms): 11 s on one shared H100.", "rev-vdW-DF2 relaxation of a slab, 6 runs (88 to 97 atoms): 45 to 275 s each on 16 vCPUs (AMD EPYC).", "rev-vdW-DF2 single point on a slab, with a search for lower electronic states, 4 runs (88 to 97 atoms): 29 to 348 s each on 16 vCPUs (AMD EPYC).", "r²SCAN+rVV10 single point on a slab, with a search for lower electronic states, 2 runs (88 to 97 atoms): 112 to 154 s each on 16 vCPUs (AMD EPYC).", "optB88-vdW single point on a slab, with a search for lower electronic states, 2 runs (88 to 97 atoms): 32 to 65 s each on 16 vCPUs (AMD EPYC).", "RPBE single point on a slab, with a search for lower electronic states, 2 runs (88 to 97 atoms): 34 to 48 s each on 16 vCPUs (AMD EPYC).", "rev-vdW-DF2 force constants of an adsorbate by finite differences in the DFT code, 2 runs (97 atoms): 783 to 789 s each on 16 vCPUs (AMD EPYC)."]}